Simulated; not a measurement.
{"material": "amorphous Si₉₂Zr₈ oxide", "nominal_atomic_percent": {"O": 66.67, "Si": 30.67, "Zr": 2.67}, "how_its_cells_were_made": "The learned potential PET-MAD-S 1.6 cooled 6 melts of about 100 atoms (starting temperature 4200 to 4500 K) at 92 to 99 K/ps, with its pressure corrected to DFT's, to 45% of their starting temperature, and then to 300 K in a few ps. VASP, in r²SCAN+rVV10 without spin, then relaxed each glass's atoms and volume at 0 K. Springs kept the hot anions from pairing. So fast a quench leaves more disorder than a real glass has, and the composition may really crystallise or unmix.", "cell": "Number 5 of 6. One cell's values scatter about the glass's.", "atoms_in_the_cell": {"O": 66, "Si": 31, "Zr": 2}, "structure": {"method": "A learned potential's quench, last relaxed in r²SCAN+rVV10 by our DFT code.", "cubic_cell_side_angstrom": 11.583, "positions_angstrom": {"O": [[4.6, 5.37, 0.12], [3.41, 2.14, 5.29], [8.49, 9.37, 7.16], [8.05, 4.4, 11.33], [7.32, 5.31, 4.06], [2.68, 4.54, 5.74], [8.41, 0.06, 1.23], [5.65, 7.61, 0.94], [6.29, 10.79, 8.16], [7.98, 1.71, 8.55], [0.84, 3.66, 0.96], [7.71, 7.9, 4.54], [8.01, 9.15, 9.44], [3.16, 10.01, 10.48], [7.66, 0.97, 3.51], [2.52, 7.03, 4.94], [4.11, 7.55, 10.32], [0.78, 3.8, 8.14], [5.12, 2.28, 7.41], [1.6, 8.17, 9.5], [4.95, 6.22, 4.52], [8.88, 9.84, 3.16], [8.48, 3.62, 6.84], [0.36, 10.94, 10.84], [1.77, 3.29, 3.5], [11.25, 8.01, 11.24], [0.27, 5.37, 2.85], [3.65, 8.97, 8.13], [5.87, 0.9, 1.47], [10.43, 5.28, 7.25], [4.01, 8.15, 2.98], [5.53, 3.69, 5.13], [0.49, 1.13, 1.21], [8.16, 6.17, 6.4], [10.6, 8.36, 8.71], [0.03, 2.14, 10.39], [4.53, 8.57, 5.59], [10.85, 10.52, 1.7], [8.98, 9.13, 0.6], [7.19, 10.47, 5.04], [9.99, 2.71, 0.63], [0.07, 6.06, 9.45], [3.53, 0.59, 0.26], [5.32, 4.5, 2.58], [0.83, 2.62, 5.78], [10.17, 7.18, 1.86], [1.26, 6.23, 7.15], [1.19, 1.15, 7.99], [4.22, 2.94, 0.85], [5.56, 1.57, 10.51], [6.52, 6.41, 10.34], [3.89, 6.56, 7.13], [2.81, 5.02, 1.93], [7.67, 2.69, 1.61], [1.89, 10.41, 1.27], [6.37, 9.32, 2.82], [4.48, 9.92, 1.15], [9.97, 10.92, 8.74], [8.37, 1.1, 6.02], [8.37, 5.33, 8.9], [9.75, 6.18, 4.23], [10.45, 1.99, 7.55], [6.08, 8.17, 7.69], [9.35, 4.74, 2.07], [5.79, 1.05, 5.3], [9.02, 6.76, 11.05]], "Si": [[0.5, 11.13, 0.86], [2.18, 3.16, 5.06], [7.09, 9.38, 8.06], [1.4, 4.34, 2.32], [4.0, 7.52, 4.45], [0.46, 2.43, 7.33], [4.95, 2.33, 5.8], [11.55, 2.43, 0.39], [3.25, 10.6, 0.4], [0.09, 7.67, 9.72], [5.76, 4.9, 4.08], [9.39, 9.44, 8.55], [7.27, 0.5, 4.99], [4.56, 8.06, 7.14], [3.13, 8.65, 9.63], [0.25, 5.33, 8.02], [10.3, 5.84, 2.75], [8.83, 2.09, 7.22], [2.59, 6.07, 6.25], [7.4, 1.14, 1.93], [8.25, 6.41, 4.8], [9.26, 10.32, 1.67], [8.84, 5.1, 7.38], [7.55, 9.36, 3.92], [4.24, 4.45, 1.39], [4.84, 1.53, 0.38], [7.98, 5.73, 10.4], [9.83, 7.77, 0.41], [5.14, 8.74, 1.98], [5.21, 6.77, 11.21], [8.77, 3.68, 1.0]], "Zr": [[11.46, 0.49, 9.33], [6.12, 1.12, 8.69]]}}, "density": {"method": "The volume that VASP's r²SCAN+rVV10 gave after the learned potential's quench.", "known_error": "It was 4% from the measured density (root mean square) in 45 oxide glasses and dense films.", "g_per_cm3": 2.25}, "thermal_conductivity": {"method": "Calculated by the harmonic theory of Allen and Feldman, in r²SCAN+rVV10 without spin, by our plane-wave PAW DFT code. That relaxed the cell's atoms again at its volume, to 0.003 eV/Å, and found its force constants by perturbation theory, at 500 eV and Γ. They were interpolated to 4×4×4 wavevectors, with the long-ranged forces of the Born charges. A mode's diffusivity sums its couplings to the others by the heat flux, and we gave that sum's delta function a Gaussian's standard deviation of 1.5 meV, which is four spacings of the lower half of the modes. The modes have Bose–Einstein statistics, and the structure is frozen at every temperature. Anharmonicity, the long free paths of sound waves, any electrons' heat and a film's interfaces are left out.", "known_error": "It usually reads low, and it failed its check on films. For about 55 bulk oxide glasses at room temperature, it gave a median 0.8 of the measured value, and 0.65 to 1.1 for eight in ten. About a quarter of those were measured as diffusivities, which we multiplied by our own heat capacities. For 19 oxide and nitride films the median was 0.8 too, but that range was 0.5 to 1.6, and it predicted the changes between one laboratory's films no better than assuming none. In–Zn and In–Ga–Zn oxides read 0.45 to 0.75, and no oxide of Hf or Zr could be checked. Other temperatures are nearly unchecked, and the cold values can be much lower still, as Si₃N₄'s was at 100 K.", "at_300_k_w_per_m_k": 0.903, "along_x_y_and_z_at_300_k_w_per_m_k": [1.0, 0.884, 0.825], "by_temperature_w_per_m_k": {"100 K": 0.471, "150 K": 0.64, "200 K": 0.756, "250 K": 0.84, "300 K": 0.903, "400 K": 0.99, "500 K": 1.04, "600 K": 1.08}}, "dielectric_response": {"method": "Perturbation theory in r²SCAN+rVV10 by our DFT code, on a shifted 2×2×2 mesh, with the ions' part from the harmonic modes at Γ. One soft mode can dominate that part in a cell.", "known_error": "These weren't themselves checked against measurements. In 356 oxide cells both constants were a median 2% above those of a method in VASP, whose static constant erred by about 25% against measured oxides. That one was 1.6 to 1.8 times too high for five of nine films with much La or Zr, and only 0.4 to 0.6 of the four highest measured constants, those of Nb₂O₅, SrTa₂O₆, LaLuO₃ and a bismuth borate.", "electronic_dielectric_constant": 2.16, "static_dielectric_constant": 3.93, "mean_born_charges_e": {"O": -1.65, "Si": 3.26, "Zr": 3.88}}, "run_times": ["r²SCAN+rVV10 relaxation, perturbation theory with a field and Allen–Feldman sums in our DFT code (99 atoms): 618 s on 16 vCPUs (AMD EPYC)."]}